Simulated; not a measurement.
{"formula": "Eu2CuGe4O12", "space_group": "P-1", "property": "relaxed structure and formation energy", "method": {"name": "r²SCAN+U (U = 3 eV on Cu)", "program": "dft", "known_error": "On oxides, oxysalts and halides of mono- and divalent Cu in our tests, each left out of the fit of its elements' energies, it missed measured formation enthalpies by 0.02 eV per atom on average. Its competing phases and elements may have used any of our builds. Put on one zero, their energies agreed within 0.13 meV per atom in nine of ten, but about one magnetic run in fifty ended in another state."}, "notes": ["A learned potential took the relaxation's first steps, and DFT finished it. No distortion of lower symmetry was looked for, except any that an order of spins or orbitals brings, so the crystal may be unstable against one.", "The hull is built from a list of measured and predicted phases of these elements, in the same method. Most of those were relaxed by a learned potential and then loosely by DFT, which in a few left the potential's cell as it was.", "The energies of the metals with a U, and of O₂, F₂ and Cl₂, each have a shift that is fitted to measured formation enthalpies.", "A label such as Ge1 counts that element's sites, in the structure's order.", "Our list of phases has no other structure of this formula, so none was compared.", "The relaxed crystal is itself among the listed phases, one from the Materials Project.", "r²SCAN puts Eu's filled 4f levels too high, which narrows the gap of a compound of divalent Eu or closes it, and its volume can be 5% too small. It also binds trivalent Eu too weakly, by about 0.6 eV for each Eu atom beyond its usual error, in our test against measurement.", "Beside the open 4f shell of trivalent Ce, Eu or Yb, the gap in r²SCAN+U usually opens at the 4f levels, and was 4 to 8 times too narrow in our tests on five oxides.", "r²SCAN+U can choose the wrong magnetic order, or give one to a crystal that really has none."], "caution": "Some of these results are doubtful; see the notes after them.", "values": {"formation_energy_eV_per_atom": -2.172, "energy_above_hull_meV_per_atom": 29, "band_gap_eV": 0.54, "gap_is_direct": false, "least_direct_gap_eV": 0.57, "density_g_per_cm3": 5.45, "volume_Å3_per_atom": 13.63, "magnetic_order": "ferromagnetic", "kind_of_order_is_decided_in_this_method": false, "net_moment_μB_per_formula_unit": 13.0, "dimensions_of_bonding": 3, "is_polar": false, "nearest_neighbours_Å": {"Ge–O": 1.73, "Cu–O": 1.95, "Eu–O": 2.29}, "neighbours": {"Eu": "7 O (6 at 2.29 to 2.40 and 1 at 2.72 Å)", "Cu": "4 O (2 at 1.95 and 2 at 1.96 Å) [CuO₄ square, angles 85 to 95°]", "Ge1 and Ge2": "4 O at 1.73 to 1.79 Å [GeO₄ tetrahedron, angles 94 to 116°]", "O1 and O2": "1 Ge at 1.73 to 1.74 Å and 2 Eu at 2.32 to 2.40 Å", "O3 and O4": "1 Ge at 1.73 to 1.74 Å, 1 Cu at 1.95 to 1.96 Å (Ge–O–Cu 133 to 138°) and 1 Eu at 2.29 to 2.35 Å", "O5": "2 Ge at 1.76 and 1.77 Å (123° apart)", "O6": "2 Ge at 1.78 and 1.79 Å (142° apart) and 1 Eu at 2.72 Å"}, "shortest_distances_of_other_pairs_Å": {"Ge–Ge": 3.1, "Eu–Cu": 3.33, "Eu–Ge": 3.35, "Cu–Ge": 3.39, "Eu–Eu": 3.7}, "lowest_mixture_of_other_formulas": [{"formula": "Eu2Ge2O7", "space_group": "Fd-3m", "share_of_atoms": 0.579, "formation_energy_eV_per_atom": -2.609, "structure_is_by_analogy": true}, {"formula": "GeO2", "space_group": "P4_2/mnm", "share_of_atoms": 0.316, "formation_energy_eV_per_atom": -1.917, "structure_is_from": "the Materials Project"}, {"formula": "CuO", "space_group": "C2/c", "share_of_atoms": 0.105, "formation_energy_eV_per_atom": -0.813, "structure_is_from": "the Materials Project"}], "energy_above_that_mixture_meV_per_atom": 29}, "structure": {"cell": {"a": 4.889, "b": 7.329, "c": 8.123, "alpha": 66.18, "beta": 86.34, "gamma": 76.67}, "sites": [["Eu", "2i", 0.0445, 0.7712, 0.4482], ["Cu", "1a", 0, 0, 0], ["Ge", "2i", 0.4186, 0.3851, 0.7995], ["Ge", "2i", 0.4547, 0.1747, 0.2161], ["O", "2i", 0.2175, 0.4219, 0.6162], ["O", "2i", 0.2281, 0.0691, 0.3826], ["O", "2i", 0.2534, 0.7751, 0.1867], ["O", "2i", 0.2495, 0.9985, 0.8026], ["O", "2i", 0.259, 0.3066, 0.0093], ["O", "2i", 0.4292, 0.6493, 0.7208]], "relaxed_in": "r²SCAN+U (U = 3 eV on Cu)", "before_relaxation": {"source": "a calculated one from the Alexandria database", "space_group": "P-1", "cell": {"a": 4.908, "b": 7.432, "c": 8.284, "alpha": 66.53, "beta": 85.94, "gamma": 75.4}, "sites": [["Eu", "2i", 0.0468, 0.7694, 0.4506], ["Cu", "1a", 0, 0, 0], ["Ge", "2i", 0.4168, 0.3853, 0.803], ["Ge", "2i", 0.4506, 0.1801, 0.2114], ["O", "2i", 0.2283, 0.4172, 0.6189], ["O", "2i", 0.2324, 0.0699, 0.3775], ["O", "2i", 0.2453, 0.7792, 0.1789], ["O", "2i", 0.2491, 0.9982, 0.8116], ["O", "2i", 0.2497, 0.3148, 0.0083], ["O", "2i", 0.4297, 0.6482, 0.7236]]}}, "notes_on_the_results": {"notes": ["Another state ties with parallel spins, which are shown by convention.", "Through its 7 O, Eu shares edges with 2 Eu, 1 Cu and 1 Ge, and corners with 6 Ge. Through its 4 O, Cu shares edges with 2 Eu, and corners with 4 Ge. Through its 4 O, Ge1 shares an edge with 1 Eu, and corners with 2 Eu, 1 Cu and 2 Ge (Ge–O–Ge 123 to 142°). Through its 4 O, Ge2 shares corners with 4 Eu, 1 Cu and 2 Ge (Ge–O–Ge 123 to 142°).", "The formation energy is relative to distorted bcc Eu (antiferromagnetic in r²SCAN), Cu's fitted energy, diamond Ge and O₂'s fitted energy.", "Its Eu has a moment of about 6 μB, which marks it as trivalent, or nearly so. The real trivalent ion has no moment in its ground state, since its orbital moment, which is left out here, cancels its spin. r²SCAN+U also puts its one empty majority-spin 4f level at or just above the Fermi level, which closes any real gap or makes it far too narrow.", "The magnetic order is undecided, since the lowest states are too close to rank with confidence.", "The gap depends on the order: in r²SCAN+U and on the same k-points, another state, with opposed spins and no net moment, has a gap that is 0.14 eV wider.", "Occupations of the d shells' natural orbitals, out of 1 for each spin, with U = 3 eV on Cu: Cu, majority 1.00 × 2, 0.99 × 3 and minority 1.00 × 3, 0.98, 0.30.", "The electrons with a U may settle in several states, and this is the lowest that a search found in this cell.", "The band gap is indirect, from the zone-boundary point k = (0.5, 0.5, 0.5) to a point near k = (0.3, 0.27, −0.13). Both edges of the gap belong to the majority spin. The least direct gap within one spin lies at a point near k = (0.41, 0.45, 0.38). Here k is in the reciprocal axes of the conventional cell."]}, "run_times": {"relaxation_and_ground_state": ["The learned potential PET-OMat, first guess at the structure, which DFT may not use (19 atoms): 12 s on 4 vCPUs (AMD EPYC).", "r²SCAN+U single point, 28 runs (spin-polarised): from 13 s (19 atoms, 48 k-points, light settings) to 3.0 min (38 atoms, 80 k-points) on 16 vCPUs, summing to 16 min.", "r²SCAN+U single point, 2 runs (19 atoms, 24 k-points, spin-polarised, light settings): 39 to 44 s each on 4 vCPUs (Intel Xeon).", "r²SCAN+U search for the lowest filling of the orbitals, 2 runs (19 atoms, 12 k-points, spin-polarised, light settings): 98 s to 3.8 min each on 4 vCPUs (Intel Xeon).", "r²SCAN+U relaxation, 2 runs (spin-polarised, 6 steps): 60 s (19 atoms, 72 k-points) and 2.4 min (38 atoms, 36 k-points) on 16 vCPUs (Intel Xeon).", "r²SCAN+U single point with band energies, 2 runs (19 atoms, 160 k-points, spin-polarised): 63 s (bands at 52 k-points) and 97 s (bands at 283 k-points) on 16 vCPUs (Intel Xeon).", "Together these used 6.5 vCPU-hours."]}}